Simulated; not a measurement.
{"formula": "La2SiO4(CO3)", "space_group": "P-1", "property": "band gap", "method": {"name": "HSE06, without phonons or spin–orbit coupling, but for the values that name the coupling", "program": "dft"}, "notes": ["Coordinates of k are in the reciprocal axes of the conventional cell."], "structure": {"cell": {"a": 6.751, "b": 6.759, "c": 7.028, "alpha": 94.42, "beta": 117.38, "gamma": 90.76}, "sites": [["La", "2i", 0.2177, 0.361, 0.2888], ["La", "2i", 0.2496, 0.0956, 0.7886], ["Si", "2i", 0.2471, 0.8502, 0.2711], ["C", "2i", 0.3155, 0.5969, 0.7666], ["O", "2i", 0.0141, 0.723, 0.1013], ["O", "2i", 0.1628, 0.0181, 0.3987], ["O", "2i", 0.1735, 0.7255, 0.7531], ["O", "2i", 0.2407, 0.4244, 0.6617], ["O", "2i", 0.3647, 0.9706, 0.1539], ["O", "2i", 0.4036, 0.6916, 0.4278], ["O", "2i", 0.475, 0.3613, 0.1201]], "relaxed_in": "r²SCAN", "starting_structure": "a guess, made by putting other elements into another crystal's structure, and relaxing or resizing it with learned potentials"}, "values": {"band_gap_eV": 6.31, "gap_type": "indirect", "valence_top_at": "Γ", "conduction_bottom_at": "zone-boundary point k = (0, 0.5, 0)", "least_direct_gap_eV": 6.36, "least_direct_gap_at": "Γ", "band_gap_with_spin_orbit_eV": 6.32}, "ground_state": {"method": "r²SCAN", "program": "dft", "energy_above_hull_meV_per_atom": 0, "band_gap_eV": 4.85, "magnetic_order": "none"}, "notes_on_the_results": {"notes": ["The gap with spin–orbit coupling is HSE06's, plus the 0.01 eV that the coupling adds to the gap in r²SCAN on this structure."], "on_the_method": {"known_error": "In our tests on 19 crystals other than halides to which it gave over 6 eV, HSE06 missed the measured gap, mostly an edge of absorption, by 0.65 eV on average, and was usually too narrow."}}, "run_times": {"this_property": ["HSE06 single point with band energies (22 atoms, 3×3×3 k-mesh, bands at 7 k-points): 27 s on 16 vCPUs (AMD EPYC).", "r²SCAN+SOC single point with band energies (22 atoms, 48 k-points, with a search for the band edges over many further k-points): 29 s on 16 vCPUs (AMD EPYC).", "Together these used 15 vCPU-minutes.", "Of these, the runs added for a study of the band edges with spin–orbit coupling (methods run: r²SCAN+SOC) used 7.7 vCPU-minutes.", "A calculation may also rest on runs that weren't added for it."]}}